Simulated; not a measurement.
{"formula": "CuCrGeS4", "space_group": "Imma", "property": "lattice thermal conductivity", "of": {"temperature_K": 300}, "method": {"name": "the phonons' Boltzmann equation with three-phonon, four-phonon and isotope scattering but none by spins, and wave-like tunnelling between branches, on forces from r²SCAN", "program": "The DFT code, phono3py 4.13 and FourPhonon 1.3, with our own scripts for the force constants", "known_error": "In our test of r²SCAN near 300 K on 44 crystals that are bonded in three dimensions, it lay typically 13% above single crystals' measured values and 50% above polycrystals', and one in ten was off by a factor of 2. None of those was a metal or a magnet, or held hydrogen."}, "notes": ["The crystal is taken as perfectly ordered, and any mixing of its elements on one kind of site, as in a solid solution, would usually lower the conductivity, and greatly if their masses differ widely.", "The conductivity is a mean over directions, for the perfect lattice as it is at 0 K, whether or not that survives to this temperature.", "The forces are those of the antiferromagnetic state that was calculated, at 0 K. Heat that the spins carry is left out, and so is their scattering of phonons. That scattering would lower the lattice's part, above all where the spins are disordered. In our test at 300 K, MnF₂, MnO and MnTe, and NiO and Fe₂O₃ with a U, came out at 0.7 to 1.4 times their measured conductivities, but Cr₂O₃ at 3.4 times.", "The strongest bonds set the cubic forces' share, which says little of a loosely held atom.", "The carriers' medians are weighted by the heat that each mode carries, and that of the free path needn't be the product of the other two. These medians follow whichever modes still carry the heat, so more scattering can raise them.", "Branches are counted from the lowest at each wavevector.", "The phonons' mesh has 490 wavevectors, and a listed mode's share of the heat is that of all its equivalent wavevectors together. The modes nearest Γ also stand for the longer waves that the mesh misses, so their shares, and those of the lowest frequencies, depend on the mesh.", "Tunnelling between branches is in the conductivity, and is left out of the shares of the heat and of the medians.", "An element's sites are numbered in the order in which the structure lists them.", "The heat capacity and the diffusivity too are the vibrations' alone.", "Wavevectors q are in the reciprocal axes of the conventional cell.", "The remaining notes are on the crystal's structure and ground state.", "r²SCAN can choose the wrong magnetic order, or give one to a crystal that really has none."], "caution": "Some of these results are doubtful; see the notes after them.", "structure": {"cell": {"a": 7.017, "b": 7.063, "c": 9.866}, "sites": [["Cu", "4e", 0, 0.25, 0.6314], ["Cr", "4c", 0.25, 0.25, 0.25], ["Ge", "4a", 0, 0, 0], ["S", "8h", 0, 0.0179, 0.2426], ["S", "8i", 0.2396, 0.25, 0.0072]], "relaxed_in": "r²SCAN", "starting_structure": "a calculated one from the Alexandria database"}, "values": {"conductivity_W_per_m_K": 9.1, "conductivity_by_axis_W_per_m_K": {"a": 9.1, "b": 9.1, "c": 9.2}, "isotopically_pure_conductivity_W_per_m_K": 9.2, "conductivity_in_100_nm_grains_W_per_m_K": 4.1, "conductivity_by_axis_within_one_100_nm_grain_W_per_m_K": {"a": 4.2, "b": 4.1, "c": 3.9}, "frequency_below_which_heat_is_carried_in_100_nm_grains_cm-1": {"50%": 70, "90%": 168}, "percent_of_heat_by_the_lowest_three_branches_in_100_nm_grains": 73, "lattice_thermal_diffusivity_mm2_per_s": 4.3, "isochoric_heat_capacity_MJ_per_m3_K": 2.11, "heat_carriers": {"median_free_path_nm": 140, "median_speed_km_per_s": 3.2, "median_lifetime_ps": 33, "percent_of_heat_capacity_that_carries_half_the_heat": 0.37}, "frequency_below_which_heat_is_carried_cm-1": {"50%": 50, "90%": 112}, "percent_of_heat_by_frequency_cm-1": {"0 to 40": 34, "40 to 60": 31, "60 to 80": 18, "80 to 100": 7, "100 to 120": 2, "120 to 140": 2, "140 to 160": 2, "160 to 180": 1, "over 180": 4}, "percent_of_heat_by_branch": {"1": 27, "2": 38, "3": 23, "4": 2, "5": 1, "6": 0, "7 to 42": 10}, "modes_that_carry_the_most_heat": [{"branch": 2, "at": "q = (0, 1/7, 0)", "equivalent_wavevectors": 2, "frequency_cm-1": 27, "speed_km_per_s": 3.9, "lifetime_ps": 190, "percent_of_heat": 4.0}, {"branch": 3, "at": "q = (1/7, 0, 0)", "equivalent_wavevectors": 2, "frequency_cm-1": 41, "speed_km_per_s": 5.8, "lifetime_ps": 76, "percent_of_heat": 3.7}, {"branch": 2, "at": "q = (0, 0, 1/5)", "equivalent_wavevectors": 2, "frequency_cm-1": 26, "speed_km_per_s": 3.7, "lifetime_ps": 180, "percent_of_heat": 3.6}, {"branch": 2, "at": "q = (1/7, 1/7, 1/5)", "equivalent_wavevectors": 8, "frequency_cm-1": 43, "speed_km_per_s": 3.5, "lifetime_ps": 64, "percent_of_heat": 3.5}, {"branch": 3, "at": "q = (0, 1/7, 0)", "equivalent_wavevectors": 2, "frequency_cm-1": 42, "speed_km_per_s": 6.1, "lifetime_ps": 59, "percent_of_heat": 3.1}, {"branch": 3, "at": "q = (0, 0, 1/5)", "equivalent_wavevectors": 2, "frequency_cm-1": 39, "speed_km_per_s": 5.7, "lifetime_ps": 65, "percent_of_heat": 3.0}, {"branch": 1, "at": "q = (0, 0, 1/5)", "equivalent_wavevectors": 2, "frequency_cm-1": 25, "speed_km_per_s": 3.6, "lifetime_ps": 160, "percent_of_heat": 3.0}, {"branch": 3, "at": "q = (0, 1/7, 1/5)", "equivalent_wavevectors": 4, "frequency_cm-1": 61, "speed_km_per_s": 6.1, "lifetime_ps": 33, "percent_of_heat": 2.9}], "heat_capacity_weighted_anharmonic_linewidth_percent_of_frequency": 1.4, "cubic_forces_at_classical_thermal_displacements_percent_of_harmonic": 17, "four_phonon_percent_of_heat_carrying_phonons_scattering": 7, "tunnelling_percent_of_conductivity": 2}, "ground_state": {"method": "r²SCAN", "program": "dft", "energy_above_hull_meV_per_atom": 0, "magnetic_order": "antiferromagnetic"}, "notes_on_the_results": {"notes": ["The force constants were fitted to the forces in 50 randomly displaced supercells, without the long-range forces of Born charges, which couldn't be calculated.", "The conductivity would be 7% higher without four-phonon scattering, and unchanged in the relaxation-time approximation.", "Our own correction for the longest sound waves, which phono3py's mesh samples poorly, gives 19% of the conductivity.", "The grains' walls are taken to scatter every phonon. The conductivity in grains includes 0.21 W/(m K) of tunnelling, which was calculated again with the walls' scattering added to the modes' widths. The values by axis within one grain include tunnelling.", "By the fitted force constants, the lowest optical mode at Γ is 96 cm⁻¹, moving the atoms mostly along a, with 85% of its kinetic energy on Ge and 12% on S; and the lowest mode of the waves that double the cell, at q = (1/2, 0, 1/2), is 69 cm⁻¹, moving the atoms mostly along b, with 53% of its kinetic energy on Ge, 28% on S (19% on S2) and 13% on Cu. A mode can be low because its atoms are heavy, so these shares needn't show which atom is held most loosely.", "A separate calculation of its harmonic spectrum, by frozen waves, found no imaginary mode at its own wavevectors.", "The remaining notes are on the crystal's structure and ground state.", "Without a U, the gap in r²SCAN of a compound with moments on an open d shell can be several times too narrow."]}, "run_times": {"this_property": ["Drawing of randomly displaced supercells: 4 s on 4 vCPUs (Intel Xeon).", "r²SCAN single point, 54 runs (spin-polarised): from 57 s (84 atoms, 12 k-points) to 4.5 min (84 atoms, 48 k-points) on 16 vCPUs, summing to 2.2 h.", "PBEsol+U single point, 6 runs (28 atoms, 24 k-points, spin-polarised): 19 to 27 s each on 4 vCPUs (AMD EPYC), summing to 2.3 min.", "PBEsol+U single point, 2 runs (28 atoms, spin-polarised): 14 s (128 k-points) and 17 s (90 k-points) on 16 vCPUs (AMD EPYC).", "PBEsol+U search for the lowest filling of the orbitals (28 atoms, 4 k-points, spin-polarised, light settings): 12 s on 4 vCPUs (AMD EPYC).", "PBEsol+U relaxation (28 atoms, 36 k-points, spin-polarised, 5 steps): 17 s on 16 vCPUs (AMD EPYC).", "PBEsol+U single point with band energies, 2 runs (28 atoms, 90 k-points, spin-polarised): 15 s (bands at 4 k-points) and 43 s (bands at 72 k-points) on 16 vCPUs (AMD EPYC).", "phono3py and FourPhonon, phonon Boltzmann transport with three-phonon scattering and randomly sampled four-phonon processes, after a fit of force constants to given forces (14 atoms, 490 three-phonon q-points): 3.6 min on 16 vCPUs (AMD EPYC).", "Together these used 37 vCPU-hours."]}}